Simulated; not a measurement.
{"formula": "C11H11NO4S", "space_group": "P-1", "property": "refractive index and optical absorption", "method": {"name": "r²SCAN+rVV10 by independent particles, moved to HSE06's gap, without excitons, local fields, phonons or spin–orbit coupling", "program": "dft", "known_error": "In our tests on three crystals of molecules or rare-gas atoms the refractive index was 6 to 9% too high, partly because their relaxed cells are denser than the measured ones."}, "notes": ["Local fields, which are strong in a molecule or a molecular ion, would lower the index most along its bonds, and can halve the birefringence, though they hardly changed a carbonate's.", "The onsets rest on HSE06's gap, which is too narrow in such crystals, and leave out excitons, which lower a real edge and so take back much of that error, or reverse it. In our two tests, that gap lay 0.3 and 0.4 eV above the measured edge of absorption.", "Coordinates of k are in the reciprocal axes of the conventional cell.", "The remaining notes are on the crystal's structure and ground state.", "In a crystal of molecules, the gap in r²SCAN+rVV10 was typically 35 to 45% narrower than by G₀W₀ in our tests."], "values": {"refractive_index_at_long_wavelengths": 1.8, "electronic_permittivity": 3.25, "refractive_index_at_589_nm": 1.88, "refractive_index_at_589_nm_by_polarisation": {"nearly perpendicular to the bc plane": 1.58, "at 37° from b": 1.87, "at 19° from c": 2.16}, "birefringence_at_long_wavelengths": 0.441, "birefringence_at_589_nm": 0.58, "abbe_number": 11, "onset_of_direct_absorption_at_1_per_μm_eV": 3.31, "onset_above_band_gap_eV": 0.04, "onset_of_direct_absorption_at_10_per_μm_eV": 3.41, "direct_absorption_at_589_nm_per_μm": 0, "efficiency_of_an_ideal_solar_cell_0.5_μm_thick_by_direct_absorption_percent": 2.2}, "structure": {"cell": {"a": 6.749, "b": 8.266, "c": 10.356, "alpha": 71.68, "beta": 77.03, "gamma": 78.11}, "sites": [["C", "2i", 0.01, 0.1353, 0.2512], ["C", "2i", 0.2204, 0.6267, 0.4463], ["C", "2i", 0.2237, 0.6311, 0.3109], ["C", "2i", 0.2464, 0.331, 0.0993], ["C", "2i", 0.258, 0.3378, 0.9578], ["C", "2i", 0.2652, 0.1783, 0.9166], ["C", "2i", 0.2582, 0.478, 0.1332], ["C", "2i", 0.2612, 0.4778, 0.2734], ["C", "2i", 0.2544, 0.4706, 0.5465], ["C", "2i", 0.2953, 0.3167, 0.5112], ["C", "2i", 0.3007, 0.3221, 0.3754], ["H", "2i", -0.0054, 0.986, 0.6679], ["H", "2i", 0.0445, 0.8747, 0.837], ["H", "2i", 0.0917, 0.7617, 0.7114], ["H", "2i", 0.1213, 0.1848, 0.8819], ["H", "2i", 0.193, 0.7463, 0.4736], ["H", "2i", 0.1958, 0.7526, 0.2331], ["H", "2i", 0.2527, 0.4696, 0.6518], ["H", "2i", 0.2692, 0.6022, 0.9473], ["H", "2i", 0.2884, 0.0604, 0.9995], ["H", "2i", 0.3252, 0.1936, 0.5867], ["H", "2i", 0.3886, 0.1755, 0.8285], ["O", "2i", 0.2652, 0.4792, 0.8659], ["O", "2i", 0.2709, 0.6271, 0.0379], ["O", "2i", 0.3029, 0.9912, 0.4363], ["O", "2i", 0.4226, 0.8769, 0.7466], ["N", "2i", 0.2234, 0.172, 0.2045], ["S", "2i", 0.3675, 0.1333, 0.3229]], "relaxed_in": "r²SCAN+rVV10", "starting_structure": "a measured one from the Crystallography Open Database"}, "ground_state": {"method": "r²SCAN+rVV10", "program": "dft", "energy_above_hull_meV_per_atom": 251, "magnetic_order": "none"}, "notes_on_the_results": {"notes": ["Every transition is moved up by 0.79 eV, which makes the least direct gap 3.31 eV, as in HSE06. The band gap in HSE06 is 3.27 eV, and without phonons nothing is absorbed between the two.", "The transition across r²SCAN+rVV10's least direct gap, at a point near k = (0.1, 0.47, −0.08), is weak: its Kane energy 2|p|²/m is 0.10 eV, as a mean over polarisations. The first transition at that point whose mean Kane energy is 1 eV or more lies 0.43 eV higher.", "Some polarisation reaches 1 per μm at 3.31 eV, and at 3.93 eV all of them do, a spread of 0.62 eV. The first polarisation lies at 18° from c and the last at 34° from b, 70° apart.", "Up to 10 eV, the mean ε₂, smoothed by 0.1 eV, has peaks of 4.7 at 3.6 eV, 1.5 at 4.7 eV, 1.7 at 5.6 eV and 2.1 at 6.1 eV."]}, "run_times": {"this_property": ["HSE06 single point with band energies (56 atoms, 18 k-points, bands at 7 k-points): 22 s on 32 vCPUs (AMD EPYC).", "r²SCAN+rVV10 single point with independent-particle optics (56 atoms, 45 k-points, 221 bands, k·p interpolation between the k-points): 53 s on 16 vCPUs (AMD EPYC).", "r²SCAN+rVV10 single point with independent-particle optics (56 atoms, 45 k-points, 1 k-point for the optics, 78 empty bands): 36 s on 16 vCPUs (AMD EPYC).", "Together these used 35 vCPU-minutes."]}}